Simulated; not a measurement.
{"molecule": "Ni(CO)3(NMe3)", "what": "How tricarbonyl(trimethylamine)nickel ionises, takes up an electron and breaks into ions, in the gas", "formula": "C6H9NNiO3", "ligands": {"CO": "carbonyl", "NMe3": "trimethylamine"}, "about": "Each species is calculated as one molecule in vacuum, in its lowest form found. Molecules are chosen to fill series, and some have never been made.", "series": ["The ions of M(CO)3(NMe3), in the gas", "The ions of Ni(CO)3L (L neutral), in the gas", "Ions by the loss of CO from M(CO)3(NMe3), in the gas", "Ions by the loss of CO from Ni(CO)3L (L neutral), in the gas", "Ions by the loss of NMe3 from M(CO)3(NMe3), in the gas", "Ions by the loss of L from Ni(CO)3L (L neutral), in the gas"], "method": {"program": "PySCF 2.15.1, with density fitting. Our own code converges most of its orbitals, by direct minimisation, moves the atoms, and does some of its sums in a faster order.", "structures": "Relaxed in ωB97X-D3(BJ) and def2-TZVP (def2-SVP on C and H past 12 atoms), with core potentials beyond Kr, and with diffuse s and p functions for an anion. Differences of its forces gave the harmonic vibrations. Hirshfeld's charges and spins rest on spherical, spin-restricted Hartree–Fock atoms in their ground configurations, with fractional fillings.", "search": "A neutral's shapes, conformers and spins were searched with the learned potential OrbMol-v2, and then with DFT. Each ion was relaxed in its likely spins, first in def2-SVP, from the neutral's structure, from forms that the potential proposed and, with up to 8 atoms, from stretched and bent ones. It's the lowest form that any start reached, even if its bonds changed. Other isomers weren't searched for, and may lie lower.", "energies": "Differences of single points on those structures, with all electrons and scalar relativity (X2C), in x2c-TZVPPall with diffuse s, p and d functions (on H, x2c-TZVPall with a diffuse s). Each electronic state is the lowest found in ωB97X-D3(BJ), and the other methods start from it. Open shells are unrestricted, and so is a singlet where that was found to lower it. The main method is ωB97M-V, whose VV10 term is added after convergence, and B2GP-PLYP is a double hybrid. Each species has the spin that is lowest in ωB97M-V, unless all three other functionals put another lower. PBE0, and r²SCAN more so, tend to spread a hole or an extra electron too widely, which makes such ions too stable. An anion counts only if it holds its electron, in ωB97M-V and at its own structure, since the energy of one that doesn't depends on the basis.", "shared_terms": "Every method's value includes the same spin–orbit shift, from two-component X2C with Boettger's screening, in a split-valence basis, with 30% exact and 70% non-collinear Slater exchange, whose spin part is scaled where a transition metal's spin would otherwise change. In tests that scaling itself lowered a state by up to 0.14 eV (2% of an ionisation energy), and which states had it isn't recorded. The shift can also miss much of a degenerate level's lowering, which matters most in small radicals of heavy metals. Adiabatic values and thresholds are for 0 K, with the same unscaled zero-point energies. Vertical ones have none. An affinity is positive where the anion lies below the neutral.", "neutrals_whose_search_was_refined_in_PBE0-D3(BJ)_in_dft": ["Ni(CO)3(NMe3)", "Ni(CO)2(NMe3)", "CO", "Ni(CO)3", "NMe3"]}, "checks_against_measurements": ["On 24 measured vertical ionisation energies of transition metals' compounds (d⁰ and d¹⁰ halides and oxides, metallocenes and two carbonyls), ωB97M-V is off by a mean of 0.22 eV (2.3%), which passes the limit of 5% that was set beforehand, as do its trends. It had no case like this one, so this counts as unchecked.", "On 23 measured adiabatic ionisation energies of transition metals' compounds (small oxides, carbonyls, Cp compounds and three monofluorides), ωB97M-V is off by a mean of 0.22 eV (2.9%), which passes the limit of 5% that was set beforehand, as do its trends. It had no case like this one, so this counts as unchecked.", "On 36 measured adiabatic electron affinities of transition metals' compounds (mostly oxides and carbonyls, with only two halides), ωB97M-V is off by a mean of 0.20 eV (9.8%), which passes the limit of 12% that was set beforehand, as do its trends. It had no case like this one, so this counts as unchecked.", "On 14 measured vertical detachment energies (two thirds of them of metal halides' closed-shell anions), ωB97M-V is off by a mean of 0.13 eV (2.7%), but that is too few to judge. It gave no value for 1 more. Its mean signed error is -2.0%, and its largest is 0.22 eV. Its differences between related molecules are 17% off, and 5 of the 5 that are clearly not zero have the right sign. The other methods' mean errors are PBE0-D3(BJ) 11.1% on 14, r²SCAN-D4 15.0% on 14, B2GP-PLYP-D3(BJ) 5.4% on 14, CCSD(T) 1.2% on 14.", "On 16 measured thresholds of dissociative ionisation (of halomethanes, three hydrides and three carbonyls), ωB97M-V is off by a mean of 0.25 eV (2.1%), which passes the limit of 3% that was set beforehand, as do its trends. It had no case like this one, so this counts as unchecked.", "Vertical affinities and the other thresholds have no check of their own."], "check_of_the_search": "120 of these molecules, of up to 25 atoms, were drawn at random and calculated again from other starts, with twice the search. Of 63 main-group ones, 59 kept their ionisation energies and adiabatic affinity within 0.05 eV (about 0.5% of an ionisation energy), and in 1 a value changed by over 0.2 eV or only one search found the ion. Of 57 with a transition metal, 54 kept their ionisation energies and adiabatic affinity within 0.05 eV (about 0.5% of an ionisation energy), and in none a value changed by over 0.2 eV or only one search found the ion.", "check_in_a_second_code": "Psi4 1.11 repeated ωB97M-V's single points for 56 small molecules drawn at random, from its own first guess and with no search for the electronic state. Of 99 adiabatic ionisation energies and affinities, 88 agree within 0.02 eV (about 0.2% of an ionisation energy, or 1% of an affinity), and 9 differ by over 0.1 eV. In 8 of those Psi4's total energies are the higher, as they would be if it stopped in a higher state. The median difference is 0.3 meV. ", "doubts": ["Some of these results are doubtful; see the notes after them."], "ionisation": {"vertical_ionisation_energy": {"eV": {"ωB97M-V": 7.19, "PBE0-D3(BJ)": 7.29, "r²SCAN-D4": 7.67, "B2GP-PLYP-D3(BJ)": 9.36}, "agreement": "They agree on its sign, and span 2.17 eV (30% of ωB97M-V's).", "of_which_eV": {"spin–orbit": -0.02}}, "adiabatic_ionisation_energy": {"eV": {"ωB97M-V": 6.55, "PBE0-D3(BJ)": 6.82, "r²SCAN-D4": 7.53, "B2GP-PLYP-D3(BJ)": 8.94}, "agreement": "They agree on its sign, and span 2.39 eV (36% of ωB97M-V's).", "of_which_eV": {"zero-point": -0.03, "spin–orbit": 0.0}}, "the_ion's_relaxation_from_the_neutral's_structure_in_ωB97M-V_eV": -0.62, "the_orbital_that_is_emptied_in_ωB97M-V": {"percent_on": {"Ni 3d": 71, "C 2p": 10, "O 2p": 6, "N 2p": 6}, "rms_radius_Å": 1.4, "without_that_electron_it_is_a": "doublet"}}, "attachment": {"adiabatic_electron_affinity": {"the_ion_is": "loosely held pieces", "eV": {"ωB97M-V": 0.38, "PBE0-D3(BJ)": 0.68, "r²SCAN-D4": 0.72, "B2GP-PLYP-D3(BJ)": -0.2}, "agreement": "They disagree on its sign, and span 0.92 eV (242% of ωB97M-V's).", "of_which_eV": {"zero-point": 0.09, "spin–orbit": 0.0}}, "anion's_vertical_detachment_energy": {"the_ion_is": "loosely held pieces", "eV": {"ωB97M-V": 1.15, "PBE0-D3(BJ)": 1.41, "r²SCAN-D4": 1.59, "B2GP-PLYP-D3(BJ)": 1.04}, "agreement": "They agree on its sign, and span 0.55 eV (48% of ωB97M-V's).", "of_which_eV": {"spin–orbit": 0.0}}, "the_extra_electron's_orbital_in_the_relaxed_anion_in_ωB97M-V": {"percent_on": {"C 2p": 64, "O 2p": 24, "beyond the free atoms' filled and partly filled shells": 12}, "rms_radius_Å": 2.3, "without_that_electron_it_is_a": "singlet"}, "notes": ["At the neutral's structure, Ni(CO)3(NMe3)⁻ isn't bound in these calculations, so no vertical affinity is given.", "Ni(CO)3(NMe3)⁻ has 1 stretched or broken Ni–N bond (4.61 Å). Without the long bond, its pieces are C3NiO3 (Hirshfeld charge -0.94) and C3H9N (Hirshfeld charge -0.06).", "A spectrum is unlikely to show the adiabatic value, since that form is so unlike the neutral, and a barrier may lie between them.", "With its dipole of 4.2 D in ωB97M-V, the neutral may hold an electron very weakly at its own structure, farther out than these bases reach."]}, "breaking": {"a_threshold_is": "The least energy that an electron has to bring, for two parts at rest in their lowest forms. An ion can appear later than that, since no barrier or rate of breaking is calculated, and attachment happens only at the molecule's resonances, which aren't calculated either. A negative threshold means that the step gives out energy. To break a bond into neutrals or an ion pair, an electron usually has to excite the molecule first, which can take several eV more than the energy given. Only the breaks that are listed were calculated, and another, such as one within a ligand or the loss of H2 or HX, may need less.", "breaks": [{"parts": [{"species": "Ni(CO)2(NMe3)", "name": "dicarbonyl(trimethylamine)nickel", "spins": {"Ni(CO)2(NMe3)": "singlet", "Ni(CO)2(NMe3)⁺": "doublet", "Ni(CO)2(NMe3)⁻": "doublet"}, "in_ωB97M-V_eV": {"adiabatic ionisation energy": 6.16, "adiabatic electron affinity": -0.17}}, {"species": "CO", "name": "carbon monoxide", "spins": {"CO": "singlet", "CO⁺": "doublet"}, "in_ωB97M-V_eV": {"adiabatic ionisation energy": 14.21}, "notes": ["No form of CO⁻ was found that holds its electron and lies less than 1 eV above CO, in ωB97X-D3(BJ) and without zero-point energy."]}], "thresholds": [{"bond dissociation energy at 0 K": "Ni(CO)3(NMe3) → Ni(CO)2(NMe3) + CO", "eV": {"ωB97M-V": 0.98, "PBE0-D3(BJ)": 1.16, "r²SCAN-D4": 1.42, "B2GP-PLYP-D3(BJ)": 1.59}, "agreement": "They agree on its sign, and span 0.61 eV (62% of ωB97M-V's).", "of_which_eV": {"zero-point": -0.09, "spin–orbit": 0.0}}, {"dissociative ionisation": "e⁻ + Ni(CO)3(NMe3) → Ni(CO)2(NMe3)⁺ + CO + 2 e⁻", "eV": {"ωB97M-V": 7.15, "PBE0-D3(BJ)": 7.51, "r²SCAN-D4": 8.45, "B2GP-PLYP-D3(BJ)": 9.67}, "agreement": "They agree on its sign, and span 2.52 eV (35% of ωB97M-V's).", "of_which_eV": {"zero-point": -0.09, "spin–orbit": 0.0}, "dissociation_energy_of_Ni(CO)3(NMe3)⁺_into_these_in_ωB97M-V_eV": 0.59}, {"dissociative ionisation": "e⁻ + Ni(CO)3(NMe3) → Ni(CO)2(NMe3) + CO⁺ + 2 e⁻", "eV": {"ωB97M-V": 15.2, "PBE0-D3(BJ)": 15.13, "r²SCAN-D4": 15.25, "B2GP-PLYP-D3(BJ)": 15.61}, "agreement": "They agree on its sign, and span 0.48 eV (3% of ωB97M-V's).", "of_which_eV": {"zero-point": -0.08, "spin–orbit": 0.0}, "dissociation_energy_of_Ni(CO)3(NMe3)⁺_into_these_in_ωB97M-V_eV": 8.65}, {"dissociative attachment": "e⁻ + Ni(CO)3(NMe3) → Ni(CO)2(NMe3)⁻ + CO", "eV": {"ωB97M-V": 1.16, "PBE0-D3(BJ)": 1.11, "r²SCAN-D4": 1.21, "B2GP-PLYP-D3(BJ)": 3.63}, "agreement": "They agree on its sign, and span 2.52 eV (217% of ωB97M-V's).", "of_which_eV": {"zero-point": -0.14, "spin–orbit": 0.0}, "dissociation_energy_of_Ni(CO)3(NMe3)⁻_into_these_in_ωB97M-V_eV": 1.54}, {"ion pair": "e⁻ + Ni(CO)3(NMe3) → Ni(CO)2(NMe3)⁻ + CO⁺ + e⁻", "eV": {"ωB97M-V": 15.37, "PBE0-D3(BJ)": 15.09, "r²SCAN-D4": 15.04, "B2GP-PLYP-D3(BJ)": 17.66}, "agreement": "They agree on its sign, and span 2.62 eV (17% of ωB97M-V's).", "of_which_eV": {"zero-point": -0.13, "spin–orbit": 0.0}}]}, {"parts": [{"species": "Ni(CO)3", "name": "tricarbonylnickel", "spins": {"Ni(CO)3": "singlet", "Ni(CO)3⁺": "doublet", "Ni(CO)3⁻": "doublet"}, "in_ωB97M-V_eV": {"adiabatic ionisation energy": 7.57, "adiabatic electron affinity": 0.89}}, {"species": "NMe3", "name": "trimethylamine", "spins": {"NMe3": "singlet", "NMe3⁺": "doublet"}, "in_ωB97M-V_eV": {"adiabatic ionisation energy": 7.72}, "notes": ["No form of NMe3⁻ was found that holds its electron and lies less than 1 eV above NMe3, in ωB97X-D3(BJ) and without zero-point energy."]}], "thresholds": [{"bond dissociation energy at 0 K": "Ni(CO)3(NMe3) → Ni(CO)3 + NMe3", "eV": {"ωB97M-V": 0.68, "PBE0-D3(BJ)": 0.72, "r²SCAN-D4": 0.95, "B2GP-PLYP-D3(BJ)": 1.26}, "agreement": "They agree on its sign, and span 0.58 eV (85% of ωB97M-V's).", "of_which_eV": {"zero-point": -0.08, "spin–orbit": 0.0}}, {"dissociative ionisation": "e⁻ + Ni(CO)3(NMe3) → Ni(CO)3⁺ + NMe3 + 2 e⁻", "eV": {"ωB97M-V": 8.25, "PBE0-D3(BJ)": 8.57, "r²SCAN-D4": 9.59, "B2GP-PLYP-D3(BJ)": 10.82}, "agreement": "They agree on its sign, and span 2.57 eV (31% of ωB97M-V's).", "of_which_eV": {"zero-point": -0.11, "spin–orbit": 0.0}, "dissociation_energy_of_Ni(CO)3(NMe3)⁺_into_these_in_ωB97M-V_eV": 1.7}, {"dissociative ionisation": "e⁻ + Ni(CO)3(NMe3) → Ni(CO)3 + NMe3⁺ + 2 e⁻", "eV": {"ωB97M-V": 8.41, "PBE0-D3(BJ)": 8.28, "r²SCAN-D4": 8.41, "B2GP-PLYP-D3(BJ)": 8.96}, "agreement": "They agree on its sign, and span 0.68 eV (8% of ωB97M-V's).", "of_which_eV": {"zero-point": -0.13, "spin–orbit": 0.0}, "dissociation_energy_of_Ni(CO)3(NMe3)⁺_into_these_in_ωB97M-V_eV": 1.86}, {"dissociative attachment": "e⁻ + Ni(CO)3(NMe3) → Ni(CO)3⁻ + NMe3", "eV": {"ωB97M-V": -0.2, "PBE0-D3(BJ)": -0.49, "r²SCAN-D4": -0.53, "B2GP-PLYP-D3(BJ)": 0.38}, "agreement": "They disagree on its sign, and span 0.91 eV (455% of ωB97M-V's).", "of_which_eV": {"zero-point": -0.09, "spin–orbit": 0.0}, "dissociation_energy_of_Ni(CO)3(NMe3)⁻_into_these_in_ωB97M-V_eV": 0.18}, {"ion pair": "e⁻ + Ni(CO)3(NMe3) → Ni(CO)3⁻ + NMe3⁺ + e⁻", "eV": {"ωB97M-V": 7.52, "PBE0-D3(BJ)": 7.07, "r²SCAN-D4": 6.94, "B2GP-PLYP-D3(BJ)": 8.08}, "agreement": "They agree on its sign, and span 1.14 eV (15% of ωB97M-V's).", "of_which_eV": {"zero-point": -0.14, "spin–orbit": 0.0}}]}], "notes": ["In ωB97M-V the lowest dissociative ionisation here is e⁻ + Ni(CO)3(NMe3) → Ni(CO)2(NMe3)⁺ + CO + 2 e⁻, at 7.15 eV. Another is lower in r²SCAN-D4 and B2GP-PLYP-D3(BJ).", "In ωB97M-V the lowest dissociative attachment here is e⁻ + Ni(CO)3(NMe3) → Ni(CO)3⁻ + NMe3, at -0.20 eV. It's the lowest in the other methods too."]}, "structures": [{"species": "Ni(CO)3(NMe3)", "spin": "singlet", "in_ωB97X-D3(BJ)": {"parts": [{"part": "Ni", "count": 1, "Hirshfeld_charge_e": -0.07}, {"part": "CO", "count": 3, "distances_Å": {"Ni–C": 1.807}, "Hirshfeld_charge_e": -0.05}, {"part": "NMe3", "count": 1, "distances_Å": {"Ni–N": 2.137}, "Hirshfeld_charge_e": 0.21}], "angles_degrees": {"C–Ni–C": [112, 113], "C–Ni–N": [106]}, "zero_point_energy_eV": 4.019, "atoms_Å": "Ni 0.000 0.000 0.000; C -1.735 0.297 -0.408; O -2.821 0.522 -0.687; C 0.702 1.310 1.029; O 1.139 2.167 1.646; C 1.007 -0.356 -1.458; O 1.634 -0.545 -2.395; C 1.417 -2.063 1.592; N 0.034 -1.776 1.189; C -0.494 -2.898 0.401; C -0.797 -1.577 2.383; H 1.473 -2.981 2.209; H 1.815 -1.219 2.171; H 2.042 -2.195 0.699; H -1.522 -2.675 0.085; H -0.493 -3.836 0.990; H 0.122 -3.039 -0.497; H -0.799 -2.480 3.025; H -1.829 -1.352 2.081; H -0.413 -0.727 2.963"}}, {"species": "Ni(CO)3(NMe3)⁺", "spin": "doublet", "⟨S²⟩_in_ωB97M-V": 0.76, "starts_relaxed": {"by the learned potential": 24, "by DFT": 3}, "in_ωB97X-D3(BJ)": {"parts": [{"part": "Ni", "count": 1, "Hirshfeld_charge_e": 0.12, "Hirshfeld_spin": 0.9}, {"part": "CO", "count": 3, "distances_Å": {"Ni–C": 1.959}, "Hirshfeld_charge_e": 0.16, "Hirshfeld_spin": 0.01}, {"part": "NMe3", "count": 1, "distances_Å": {"Ni–N": 2.053}, "Hirshfeld_charge_e": 0.37, "Hirshfeld_spin": 0.05}], "angles_degrees": {"C–Ni–C": [101, 119], "C–Ni–N": [100, 139]}, "zero_point_energy_eV": 3.993, "atoms_Å": "Ni 0.000 0.000 0.000; C -1.879 0.216 -0.509; O -2.961 0.414 -0.743; C 0.831 1.361 1.138; O 1.222 2.179 1.804; C 0.886 0.357 -1.718; O 1.409 0.510 -2.701; C 1.185 -1.872 1.839; N -0.172 -1.533 1.354; C -0.738 -2.704 0.646; C -1.035 -1.187 2.503; H 1.153 -2.750 2.507; H 1.607 -1.025 2.396; H 1.839 -2.103 0.986; H -1.758 -2.480 0.306; H -0.776 -3.582 1.313; H -0.115 -2.951 -0.225; H -1.103 -2.033 3.208; H -2.046 -0.940 2.151; H -0.620 -0.319 3.034"}}, {"species": "Ni(CO)3(NMe3)⁻", "spin": "doublet", "⟨S²⟩_in_ωB97M-V": 0.78, "starts_relaxed": {"by the learned potential": 20, "by DFT": 2}, "in_ωB97X-D3(BJ)": {"parts": [{"part": "Ni", "count": 1, "Hirshfeld_charge_e": -0.2, "Hirshfeld_spin": 0.1}, {"part": "CO", "count": 3, "distances_Å": {"Ni–C": 1.77}, "Hirshfeld_charge_e": -0.24, "Hirshfeld_spin": 0.28}, {"part": "NMe3", "count": 1, "distances_Å": {"Ni–N": 4.607}, "Hirshfeld_charge_e": -0.06, "Hirshfeld_spin": 0.05}], "angles_degrees": {"C–Ni–C": [120], "C–Ni–N": [71, 92, 104]}, "zero_point_energy_eV": 3.929, "atoms_Å": "Ni 0.000 0.000 0.000; C -1.080 -1.334 0.436; O -1.748 -2.236 0.743; C 0.266 1.327 1.145; O 0.456 2.184 1.910; C 0.893 -0.040 -1.530; O 1.498 -0.080 -2.524; C 2.739 -4.676 2.460; N 2.522 -3.450 1.723; C 1.774 -3.693 0.498; C 1.862 -2.445 2.545; H 1.787 -5.154 2.792; H 3.347 -4.476 3.358; H 3.283 -5.404 1.834; H 1.617 -2.745 -0.038; H 0.771 -4.134 0.694; H 2.337 -4.383 -0.152; H 0.872 -2.790 2.919; H 1.690 -1.530 1.958; H 2.496 -2.199 3.414"}}], "notes_on_the_results": {"doubts": ["ωB97M-V lies 0.37 eV outside the other functionals' range for e⁻ + Ni(CO)3(NMe3) → Ni(CO)2(NMe3)⁺ + CO + 2 e⁻ (and over 0.3 eV for 1 more threshold), so the main value is unsure. In smaller compounds of transition metals where it did so, CCSD(T) usually lay towards the others.", "The double hybrid lies 2.42 eV outside the other functionals' range for e⁻ + Ni(CO)3(NMe3) → Ni(CO)2(NMe3)⁻ + CO (and over 0.6 eV for the adiabatic ionisation energy, the vertical ionisation energy and 3 more thresholds). Either side may be wrong, as where one determinant describes a species badly.", "In the reference determinant of B2GP-PLYP-D3(BJ), Ni(CO)3(NMe3)⁻ is a mixture of spins (⟨S²⟩ is 1.00, against 0.75 for a pure doublet), which makes B2GP-PLYP-D3(BJ) less sure.", "In the reference determinant of B2GP-PLYP-D3(BJ), Ni(CO)2(NMe3)⁻ is a mixture of spins (⟨S²⟩ is 1.52, against 0.75 for a pure doublet), which makes B2GP-PLYP-D3(BJ) less sure.", "In the reference determinant of B2GP-PLYP-D3(BJ), Ni(CO)3⁻ is a mixture of spins (⟨S²⟩ is 0.99, against 0.75 for a pure doublet), which makes B2GP-PLYP-D3(BJ) less sure."]}, "run_times": ["ωB97X-D3(BJ) relaxations of a neutral species, with its vibrations, and its single points in four functionals and with spin–orbit coupling, and its ions at that structure, its Hartree–Fock orbitals and its dipole in small fields, in PySCF (20 atoms): 1,047 s on 16 vCPUs (AMD EPYC).", "search over the ions' shapes, conformers and spins, with the learned potential OrbMol-v2, 4 runs (7 to 20 atoms): 24 to 94 s each on 4 vCPUs (AMD EPYC).", "ωB97X-D3(BJ) relaxations of a cation, with its vibrations, and its single points in four functionals and with spin–orbit coupling, in PySCF (20 atoms): 1,605 s on 16 vCPUs (Intel Xeon).", "ωB97X-D3(BJ) relaxations of an anion, with its vibrations, and its single points in four functionals and with spin–orbit coupling, in PySCF (20 atoms): 2,534 s on 16 vCPUs (AMD EPYC).", "ωB97X-D3(BJ) relaxations of a neutral species, with its vibrations, and its single points in four functionals and with spin–orbit coupling, and its ions at that structure, its Hartree–Fock orbitals and its dipole in small fields, in PySCF, 2 runs (7 to 18 atoms): 522 to 1,215 s each on 8 vCPUs (AMD EPYC).", "ωB97X-D3(BJ) relaxations of a cation, with its vibrations, and its single points in four functionals and with spin–orbit coupling, in PySCF, 2 runs (7 to 18 atoms): 1,022 to 1,588 s each on 8 vCPUs (AMD EPYC, Intel Xeon).", "ωB97X-D3(BJ) relaxations of an anion, with its vibrations, and its single points in four functionals and with spin–orbit coupling, in PySCF, 2 runs (7 to 18 atoms): 696 to 1,665 s each on 8 vCPUs (Intel Xeon).", "ωB97X-D3(BJ) relaxations of a neutral species, with its vibrations, and its single points in four functionals and with spin–orbit coupling, and its ions at that structure, its Hartree–Fock orbitals and its dipole in small fields, in PySCF, 2 runs (2 to 13 atoms): 21 to 304 s each on 4 vCPUs (AMD EPYC).", "ωB97X-D3(BJ) relaxations of a cation, with its vibrations, and its single points in four functionals and with spin–orbit coupling, in PySCF, 2 runs (2 to 13 atoms): 26 to 242 s each on 4 vCPUs (AMD EPYC).", "ωB97X-D3(BJ) relaxations of an anion, in PySCF, 2 runs (2 to 13 atoms): 14 to 129 s each on 4 vCPUs (AMD EPYC)."]}